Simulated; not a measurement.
{"subject": "a clean grain boundary", "material": "Nb (bcc)", "boundary": "Σ3 (110)/(114)[1-10] asymmetric tilt boundary", "method": "Plane-wave PAW DFT in our DFT code, at 0 K, without vibrations or spin–orbit coupling. The cell is a periodic bicrystal of 39 atoms, with two equivalent boundaries about 15 Å apart. r²SCAN relaxed its atoms (to 0.01 eV/Å, from a shaken start in place of the program's test for saddles) and its third vector, with the other two held at r²SCAN's bulk lattice. The boundary's energy is the bicrystal's excess over the perfect crystal, on the same k-points in the plane. The work of separation is the energy to part one boundary into two faces in the same repeat, so it has no plastic work and no larger reconstruction. The faces are as the cut leaves them, and may keep part of the boundary. r²SCAN relaxed the faces on a coarser mesh, and their energy is on the bicrystal's. The values in PBEsol and RPBE are single points on r²SCAN's structures, scaled evenly to each method's own bulk volume. The bicrystal's mesh has 150 k-points, a Gaussian smearing of 0.15 eV is extrapolated to none, and the smooth cutoff's middle is 450 eV in r²SCAN, 450 eV in PBEsol and 450 eV in RPBE. The search for lower electronic states was on for these energies.", "search": "Potentials only proposed the structures. 1,848 trials, many with annealing, varied the grains' slide and the boundary's number of atoms, in repeats of up to 3 coincidence cells. Most ran on the learned potential NEP89, and the learned potential PET-MAD ranked the best. The first two searches, which were independent, ended on the same energy. r²SCAN relaxed 4 candidates, and this is the lowest that ended soundly, or the simplest within 0.003 J/m² plus 0.7% of it. The cut is the weakest that the potential found among 15 flat and wavy ones.", "lab_check": "This sort missed its lab check, of clean boundaries in metals. The median of three of our higher-energy boundaries stood for a polycrystal. The energies were measured hot, and ours are at 0 K. Works of separation are unchecked.", "our_tests": "These are of samples from all our crystals. Of 62 boundaries searched again, about three times as long and from other seeds, 4 fell by 3 to 5% in energy and no other by over 1%. In 30, grains 1.7 times as thick changed the energy by 1.3% on average (at most 6.5%), and the excess volume by 0.03 Å (10% of its mean). Relaxing 13 again, with no symmetry and the program's own tolerances and test for saddles, left 12 within 0.5%, while one grain of the other transformed. On six, VASP's r²SCAN was within 3% of our DFT code's in the work of separation, and in the energy within 4%, or 0.003 J/m² for a twin of 0.02.", "geometry": {"disorientation_deg": 60.0, "lower_grain's_directions": {"x": "[1-10]", "y": "[00-1]"}, "r²SCAN_lattice_constants_A": [3.303, 3.303, 3.303], "in_series": ["the misorientation of the (111) twin, on other planes through [1-10], at 35.3° (the plane's inclination to (111))"]}, "boundary_energy_J_m2": {"r²SCAN": 1.051, "PBEsol": 1.141, "RPBE": 1.023}, "work_of_separation_J_m2": {"r²SCAN": 3.69, "PBEsol": 3.86, "RPBE": 3.14}, "agreement": "The methods agree on the sign of the boundary's energy, and span 11% of r²SCAN's value. The methods agree on the sign of the work of separation, and span 20% of r²SCAN's value.", "r²SCAN_plain_faces": {"about": "r²SCAN relaxed the perfect crystal's slab, 14 Å thick or more and in its smallest repeat, at the flat cut on this plane that the potential found weakest. Where the grains' planes differ, it's the mean of their two slabs. The work to those faces is the work of that cleaving less the boundary's energy.", "work_of_cleaving_the_perfect_crystal_J_m2": 4.76, "work_of_separation_to_those_faces_J_m2": 3.71}, "r²SCAN_form": {"about": "A bond joins atoms within 3.99 Å. An atom is disturbed if its nearest shells, of twelve or more atoms, lie, as a root mean square, over a tenth of the shortest bond from their places in either grain. A hole's radius is the distance from its middle to the nearest nucleus. Counts are for one boundary.", "excess_volume_A3_per_A2": 0.12, "repeat_in_coincidence_cells": 1, "repeat's_area_A2": 23.1, "the_boundary's_plane_is": "no mirror or glide plane", "disturbed_atoms_per_nm2": 21.6, "net_bonds_missing_per_nm2": 0.0, "bonds_cut_in_separation_per_nm2": 56.2, "shortest_distances_A": {"bicrystal": {"Nb–Nb": 2.46}, "bulk": {"Nb–Nb": 2.86}}, "roomiest_hole's_radius_A": {"bicrystal": 2.03, "bulk": 1.85}}, "r²SCAN_sites": {"about": "The 11 most disturbed of the boundary's unlike sites, and then the bulk's.", "columns": ["element", "height_over_the_boundary_A", "in_each_repeat", "bonds", "shortest_bond_A", "mean_bond_A", "voronoi_volume_A3", "bader_charge_e"], "rows": [["Nb", -0.92, 1, 12, 2.46, 2.97, 17.1, -0.25], ["Nb", 1.29, 1, 13, 2.46, 3.04, 17.3, -0.21], ["Nb", -0.35, 1, 17, 2.81, 3.28, 20.2, 0.12], ["Nb", -0.57, 1, 14, 2.71, 3.07, 18.7, 0.08], ["Nb", 1.77, 1, 14, 2.71, 3.07, 18.9, 0.12], ["Nb", 2.55, 1, 14, 2.76, 3.09, 18.8, 0.04], ["Nb", 3.4, 1, 14, 2.6, 3.07, 17.7, -0.06], ["Nb", -3.03, 1, 14, 2.58, 3.07, 17.8, -0.05], ["Nb", -2.95, 1, 14, 2.82, 3.05, 18.3, 0.1], ["Nb", -2.99, 1, 14, 2.8, 3.07, 18.3, -0.01], ["Nb", 4.11, 1, 14, 2.84, 3.04, 17.9, 0.07], ["Nb", "bulk", null, 14, 2.86, 3.05, 18.0, 0.0]]}, "r²SCAN_other_forms": [{"repeat_in_coincidence_cells": 2, "boundary_energy_J_m2": 1.098, "excess_volume_A3_per_A2": 0.17}, {"repeat_in_coincidence_cells": 3, "boundary_energy_J_m2": 1.112, "excess_volume_A3_per_A2": 0.14}], "r²SCAN_structure": {"about": "The relaxed bicrystal, in Cartesian Å. One boundary lies at z = 15.30, and the other at about 2.", "cell": [[4.672, 0.0, 0.0], [2.336, 4.955, 0.0], [0.0, 2.77, 30.598]], "atoms": ["Nb 1.17 1.17 0.55", "Nb 5.84 4.07 1.02", "Nb 3.50 1.54 2.66", "Nb 3.50 4.75 2.88", "Nb 5.84 2.99 3.24", "Nb 3.50 3.24 5.27", "Nb 5.84 4.91 5.30", "Nb 1.17 1.50 5.34", "Nb 3.50 1.64 7.63", "Nb 5.84 3.28 7.63", "Nb 3.50 4.92 7.66", "Nb 5.84 4.99 9.95", "Nb 1.17 1.67 9.98", "Nb 3.50 3.32 9.99", "Nb 1.17 3.45 12.27", "Nb 3.50 5.00 12.31", "Nb 3.50 1.71 12.35", "Nb 1.17 1.96 14.38", "Nb 5.84 5.16 14.73", "Nb 3.50 3.41 14.95", "Nb 3.50 5.84 16.59", "Nb 1.17 3.78 17.07", "Nb 3.50 1.62 17.85", "Nb 3.50 4.34 18.70", "Nb 1.17 2.18 19.41", "Nb 5.84 4.95 20.21", "Nb 3.50 2.73 21.00", "Nb 3.50 5.52 21.78", "Nb 1.17 3.31 22.52", "Nb 5.84 6.05 23.35", "Nb 3.50 3.86 24.11", "Nb 3.50 6.63 24.86", "Nb 1.17 4.41 25.69", "Nb 5.84 7.16 26.43", "Nb 3.50 5.00 27.21", "Nb 1.17 2.78 28.00", "Nb 5.84 5.55 28.80", "Nb 3.50 3.39 29.51", "Nb 3.50 6.11 30.36"]}, "run_times": ["search for the boundary's low forms, on the learned potential NEP89 (in LAMMPS) and the learned potential PET-MAD, 2 runs: 317 to 377 s each on 16 vCPUs (AMD EPYC, Intel Xeon).", "r²SCAN relaxation of the bulk, in our DFT code (1 atoms): 16 s on 16 vCPUs (AMD EPYC).", "r²SCAN relaxation of one form of the boundary, with single points of it and of the perfect crystal, in our DFT code, 4 runs (39 to 113 atoms): 242 to 1,954 s each on 16 vCPUs (AMD EPYC, Intel Xeon).", "r²SCAN single points of the bicrystal and the perfect crystal, in our DFT code, 2 runs (39 to 76 atoms): 426 to 3,855 s each on 16 vCPUs (AMD EPYC, Intel Xeon).", "search for the weakest cut, on the learned potential PET-MAD (39 atoms): 58 s on 16 vCPUs (AMD EPYC).", "r²SCAN relaxation and single point of the cleaved cell, in our DFT code (39 atoms): 576 s on 16 vCPUs (AMD EPYC).", "PBEsol relaxation of the bulk, in our DFT code (1 atoms): 12 s on 16 vCPUs (AMD EPYC).", "PBEsol single points of the bicrystal and the perfect crystal, in our DFT code (39 atoms): 383 s on 16 vCPUs (Intel Xeon).", "PBEsol single point of the cleaved cell, in our DFT code (39 atoms): 235 s on 16 vCPUs (Intel Xeon).", "RPBE relaxation of the bulk, in our DFT code (1 atoms): 12 s on 16 vCPUs (AMD EPYC).", "RPBE single points of the bicrystal and the perfect crystal, in our DFT code (39 atoms): 419 s on 16 vCPUs (Intel Xeon).", "RPBE single point of the cleaved cell, in our DFT code (39 atoms): 137 s on 16 vCPUs (AMD EPYC).", "r²SCAN single points of the bicrystal and the perfect crystal, in our DFT code (109 atoms): 1,193 s on 32 vCPUs (Intel Xeon).", "search for the perfect crystal's weakest flat cut, on the learned potential PET-MAD (6 atoms): 19 s on 8 vCPUs (AMD EPYC).", "r²SCAN relaxation and single point of the cleaved cell, in our DFT code, 2 runs (6 to 18 atoms): 45 to 1,110 s each on 8 vCPUs (AMD EPYC, Intel Xeon)."]}